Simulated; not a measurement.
{"formula": "Nb3CoAl3Ge2", "space_group": "P-62m", "property": "optical response and colour of a metal", "method": {"name": "r²SCAN", "program": "dft", "known_error": "In our tests on 21 metals, its reflectance near 633 nm missed the measured one by 4 percentage points in the median, but by 19 to 28 in copper, TiN and AuAl₂, and in an earlier test by 38 in VN."}, "notes": ["The spectrum is that of independent particles, without local fields or spin–orbit coupling. The free electrons' damping isn't calculated, but taken as 0.1 eV. The transitions between bands are smeared by 0.1 eV, and their lifetimes, which would smooth peaks and dips, are left out.", "A reflectance is a flat surface's at normal incidence, and the colour is that of its mirror reflection in daylight. They and ε are means over polarisations. The film is free-standing and has that mean ε, and the sunlight is AM1.5G. The sphere is far smaller than the wavelength, and a value for a range is a mean over photon energy.", "The lowest plasmon is taken as the first energy at which ε₁ rises through zero with an ε₂ under 2, or under 5 if that zero is sharp. The strongest peak of energy loss can lie far higher. Over 8 eV ε₁ often grazes zero, so the plasmon can be many eV wide, and another zero could have counted. Its energy hasn't been tested against measurement.", "The remaining notes are on the crystal's structure and ground state.", "r²SCAN puts the magnetic metals Cr, Fe and Co too low in energy beside many of their compounds, so one that has been made can seem unstable, most of all where that element is among its competing phases."], "values": {"unscreened_plasma_energy_of_free_electrons_eV": 2.23, "least_unscreened_plasma_energy_over_polarisations_eV": 1.88, "polarisation_of_plasmon_and_onset": "along c", "lowest_plasmon_eV": 19.02, "interband_onset_eV": null, "reflectance_percent": {"450 nm": 49, "550 nm": 57, "633 nm": 57, "650 nm": 56}, "permittivity_at_633_nm": {"ε1": 4.4, "ε2": 24}, "interband_ε2": {"0.5 eV": 46, "0.75 eV": 37, "1 eV": 38, "1.25 eV": 42, "1.5 eV": 40, "2 eV": 25, "3 eV": 15, "5 eV": 14}, "colour_CIELAB": {"L*": 80, "a*": -1, "b*": 7, "C*": 7}, "sunlight_absorbed_by_an_opaque_piece_percent": 43, "daylight_through_a_10_nm_film_percent": 19, "width_of_hyperbolic_range_eV": 0.0, "absorption_of_a_small_sphere_in_water_um2_per_um3": {"400 to 700 nm": 14, "700 to 1350 nm": 3.4}, "mean_interband_ε2_from_800_to_2500_nm": 40}, "structure": {"cell": {"a": 6.629, "c": 3.58}, "sites": [["Nb", "3f", 0.399, 0, 0], ["Co", "1a", 0, 0, 0], ["Al", "3g", 0.7598, 0, 0.5], ["Ge", "2d", "1/3", "2/3", 0.5]], "relaxed_in": "r²SCAN", "starting_structure": "a calculated one from the Alexandria database"}, "ground_state": {"method": "r²SCAN", "program": "dft", "energy_above_hull_meV_per_atom": 99, "magnetic_order": "none"}, "notes_on_the_results": {"notes": ["The free electrons' plasma energy is 2.23 eV (1.9 across c and 2.8 along c). The plasmon is given for light polarised along c, where the crystal conducts best. That polarisation's ε₁ first rises through zero at 0.41 eV, but with an ε₂ of 52 that is too damped to count as a plasmon. The lowest zero that is sharp, or has little loss, is the plasmon at 19.02 eV.", "Up to 8 eV, the mean ε₂ of the transitions between bands has local peaks of 43 at 1.2 eV and 18 at 4.6 eV. For light polarised along c, the ε₂ of the transitions between bands is already over 1 at 0.3 eV, the lowest energy that is looked at, so no onset is given. A clear window, in which it stays under 1 just above the plasmon, is looked for only where the plasmon lies under 5 eV.", "At 633 nm, by axis, ε is −4.0 + 25i across c and 21 + 22i along c. Depending on the polarisation, it reflects 60% across c and 51% along c, a contrast of 9 points.", "Between 0.5 and 5 eV, a small sphere of it in water absorbs with its most prominent peak at 3.40 eV, where its cross-section for each volume is 27 μm² per μm³ and ε is 1.2 + 10i for the polarisation that absorbs most. By 5 eV that cross-section has risen further, to 34. The sphere's plasmon needs ε₁ near −3.5 and a small ε₂.", "From 4.66 eV to 5.45 eV, ε₁ is negative for one polarisation and positive for another, and that is the widest of several such stretches. But to count as hyperbolic it has to be larger in size than ε₂ in both, and no such range is 0.05 eV wide. Within that stretch it comes nearest at 4.92 eV, where ε is 2.0 + 13i across c and −2.5 + 16i along c."]}, "run_times": {"this_property": ["r²SCAN single point with independent-particle optics (9 atoms, 588 k-points, 109 bands, k·p interpolation between the k-points): 89 s on 4 vCPUs (AMD EPYC)."]}}